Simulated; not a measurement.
{"formula": "C34H28O16", "space_group": "P-1", "property": "effective masses", "method": {"name": "r²SCAN+rVV10 without spin–orbit coupling or phonons, as the bare bands' conductivity masses, averaged over each edge's carriers at 300 K", "program": "The DFT code and BoltzTraP2 26.3.1"}, "notes": ["A carrier's mass is the harmonic mean over directions.", "The distance to the next band is the least at one k-point, among the states within 0.1 eV of the edge.", "A density-of-states mass gives the effective density of states at 300 K, and can lie under the conductivity mass where a band isn't parabolic.", "Values are capped at 50 mₑ. A heavier mass is only rough, and the interpolation's noise can make it far too light.", "Coordinates of k are in the reciprocal axes of the conventional cell."], "caution": "Some of these results are doubtful; see the notes after them.", "values": {"electron_mass_mₑ": 2.6, "electron_masses_by_direction_mₑ": {"along a": 0.88, "at 13° from [011]": "over 50", "along [01−1]": "over 50"}, "electron_density_of_states_mass_mₑ": 4.8, "effective_density_of_conduction_states_at_300_K_per_cm3": 2.7e+20, "conduction_bottom_at": "zone-boundary point k = (0.5, 0, 0)", "distance_to_the_next_conduction_band_eV": 1.16, "hole_mass_mₑ": 28, "hole_masses_by_direction_mₑ": {"along a": 9.5, "at 12° from [111]": "over 50", "at 3° from [01−1]": "over 50"}, "hole_density_of_states_mass_mₑ": 10, "effective_density_of_valence_states_at_300_K_per_cm3": 8.4e+20, "valence_top_at": "zone-boundary point k = (0.5, 0, −0.5)", "distance_to_the_next_valence_band_eV": 1.13}, "structure": {"cell": {"a": 5.693, "b": 11.862, "c": 11.99, "alpha": 115.08, "beta": 96.82, "gamma": 96.09}, "sites": [["C", "2i", 0.0136, 0.0182, 0.2919], ["C", "2i", 0.0165, 0.7007, 0.7832], ["C", "2i", 0.0514, 0.1087, 0.2361], ["C", "2i", 0.0552, 0.7857, 0.7282], ["C", "2i", 0.1334, 0.2785, 0.1312], ["C", "2i", 0.1518, 0.5931, 0.7522], ["C", "2i", 0.1767, 0.3667, 0.0736], ["C", "2i", 0.2043, 0.0823, 0.1451], ["C", "2i", 0.2235, 0.7619, 0.6375], ["C", "2i", 0.2527, 0.1715, 0.0943], ["C", "2i", 0.2694, 0.12, 0.678], ["C", "2i", 0.2897, 0.4362, 0.591], ["C", "2i", 0.3045, 0.5792, 0.116], ["C", "2i", 0.2996, 0.7765, 0.4555], ["C", "2i", 0.3091, 0.9747, 0.1056], ["C", "2i", 0.4164, 0.1521, 0.0137], ["C", "2i", 0.471, 0.954, 0.0226], ["H", "2i", 0.1914, 0.2042, 0.725], ["H", "2i", 0.2005, 0.0748, 0.5775], ["H", "2i", 0.2309, 0.5454, 0.0174], ["H", "2i", 0.2673, 0.3644, 0.6249], ["H", "2i", 0.2359, 0.6637, 0.1718], ["H", "2i", 0.2557, 0.3928, 0.4895], ["H", "2i", 0.2243, 0.821, 0.4], ["H", "2i", 0.2713, 0.906, 0.1413], ["H", "2i", 0.3031, 0.6771, 0.397], ["H", "2i", 0.4696, 0.4925, 0.6289], ["H", "2i", 0.4641, 0.1426, 0.6964], ["H", "2i", 0.4584, 0.2193, 0.9771], ["H", "2i", 0.4792, 0.8267, 0.5067], ["H", "2i", 0.5001, 0.5959, 0.1307], ["O", "2i", 0.1159, 0.5187, 0.6296], ["O", "2i", 0.1398, 0.786, 0.5424], ["O", "2i", 0.1753, 0.9929, 0.3481], ["O", "2i", 0.1674, 0.3312, 0.962], ["O", "2i", 0.216, 0.0333, 0.7305], ["O", "2i", 0.2304, 0.4869, 0.1594], ["O", "2i", 0.2811, 0.5777, 0.8305], ["O", "2i", 0.4119, 0.7258, 0.6486]], "relaxed_in": "r²SCAN+rVV10", "starting_structure": "a measured one from the Crystallography Open Database"}, "ground_state": {"method": "r²SCAN+rVV10", "program": "dft", "energy_above_hull_meV_per_atom": 240, "magnetic_order": "none"}, "notes_on_the_results": {"notes": ["Electrons, whose edge lies at the zone-boundary point k = (0.5, 0, 0): 0.88 mₑ along a, 89 at 13° from [011] and 2000 along [01−1], with a harmonic mean of 2.60. Their density-of-states mass, with all bands and valleys, is 4.83 mₑ. At the edge's own wavevector, the next band lies 1.27 eV higher. Among the states within 0.1 eV of the edge, that vertical distance falls to about 1.16 eV.", "The valence band comes within 0.02 eV of its top at the zone-boundary point k = (0.5, 0, 0) too.", "Holes, whose edge lies at the zone-boundary point k = (0.5, 0, −0.5): 9.50 mₑ along a, 360 at 12° from [111] and 1600 at 3° from [01−1], with a harmonic mean of 27.6. Their band comes within 0.02 eV of that edge at the zone-boundary point k = (0.5, 0, 0), where the gap counts as direct. Their density-of-states mass, with all bands and valleys, is 10.4 mₑ. At the edge's own wavevector, the next band lies 1.24 eV lower. Among the states within 0.1 eV of the edge, that vertical distance falls to about 1.13 eV.", "The remaining notes are on the crystal's structure and ground state.", "Its volume ends 7% smaller than in the measured structure from which it began. The calculation leaves out thermal and zero-point expansion.", "In our tests on crystals of molecules, so narrow a gap in r²SCAN+rVV10 was typically 25 to 40% narrower than HSE06's, which may itself be too narrow."], "on_the_method": {"known_error": "We have no test on crystals of molecules or on bands as narrow as its holes', whose masses depend strongly on the functional, and whose real carriers often hop as small polarons."}}, "run_times": {"this_property": ["r²SCAN+rVV10 single point with band energies, 5 runs (78 atoms, 16 k-points): from 40 s (bands at 50 k-points) to 2.5 min (bands at 320 k-points) on 16 vCPUs, summing to 5.6 min.", "BoltzTraP2, band interpolation and Boltzmann transport (78 atoms, 2 bands, 464 irreducible k-points): 4 s on 4 vCPUs (AMD EPYC).", "Together these used 90 vCPU-minutes."]}}